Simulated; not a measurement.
{"formula": "LaNi4Pt", "space_group": "Cmmm", "property": "plasma frequency and Fermi velocity", "method": {"name": "r²SCAN", "program": "The DFT code and BoltzTraP2 26.3.1", "known_error": "In our tests on 28 metals, its plasma frequencies missed the measured ones by 13% in the median and were mostly too high, most of all in the magnets Fe and FeSn, at 1.7 and 2.6 times the measured."}, "notes": ["BoltzTraP2 interpolated the bands from 932 irreducible k-points. The sums over the Fermi surface are at 300 K, without spin–orbit coupling. The plasma frequency is Drude's, unscreened. All electrons are taken to have one mean free path λ, which isn't calculated. Correlations that make electrons heavier are left out.", "These are the figures of the magnetic order that is given, and can change much with that order.", "The remaining notes are on the crystal's structure and ground state.", "r²SCAN can give a metal moments that are too large, or that the real one lacks, and can choose the wrong order."], "structure": {"cell": {"a": 4.904, "b": 9.097, "c": 4.004}, "sites": [["La", "2a", 0, 0, 0], ["Ni", "4f", 0.25, 0.25, 0.5], ["Ni", "4i", 0, 0.3163, 0], ["Pt", "2c", 0.5, 0, 0.5]], "relaxed_in": "r²SCAN", "starting_structure": "a calculated one from the Materials Project"}, "values": {"plasma_frequency_eV": 3.99, "rms_fermi_velocity_1e5_m_per_s": 3.64, "resistivity_times_mean_free_path_1e-16_ohm_m2": 12.7, "lowest_plasma_frequency_eV": 3.78, "highest_plasma_frequency_eV": 4.36, "resistivity_times_mean_free_path_along_best_axis_1e-16_ohm_m2": 10.4, "resistivity_times_mean_free_path_along_worst_axis_1e-16_ohm_m2": 14.6, "spin_polarisation_of_current_percent": 5}, "ground_state": {"method": "r²SCAN", "program": "dft", "energy_above_hull_meV_per_atom": 0, "magnetic_order": "ferromagnetic"}, "notes_on_the_results": {"notes": ["The plasma frequency is 4.36 eV along c, 3.79 along a and 3.78 along b, with a root mean square of 3.99.", "The resistivity times λ is 10.4 × 10⁻¹⁶ Ω m² along c, 13.9 along a and 14.6 along b, with a harmonic mean of 12.7.", "The mean plasma frequency is 2.89 eV for the majority spin and 2.74 eV for the minority spin, which add in squares. In these sums the two spins have 0.16 and 0.52 states per eV and atom, with root-mean-square velocities of 5.50 and 2.86 × 10⁵ m/s. With one relaxation time, the current's spin polarisation is 5%, in favour of the majority spin."]}, "run_times": {"this_property": ["r²SCAN single point with band energies, 6 runs (6 atoms, 960 k-points, spin-polarised): from 14 s (bands at 150 k-points) to 22 s (bands at 466 k-points) on 16 vCPUs (AMD EPYC), summing to 1.9 min.", "BoltzTraP2, band interpolation and Boltzmann transport, 3 runs (6 atoms, 14 bands): from 12 s (381 irreducible k-points) to 17 s (932 irreducible k-points) on 4 vCPUs (AMD EPYC), summing to 42 s.", "Together these used 34 vCPU-minutes."]}}